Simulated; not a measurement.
{"formula": "LaGa", "space_group": "Cmcm", "property": "Bader charges", "method": {"name": "r²SCAN, with Bader's analysis of the density", "program": "our DFT code", "known_error": "In our tests on over 100 crystals, our DFT code's and VASP's mean charges of an element differed by 0.01 e in the median, and by about 0.3 e at most, in perchlorates, where our DFT code's match a calculation with all the electrons."}, "notes": ["A Bader charge is not an oxidation state: in a salt it's usually smaller, and in an alloy it also counts how the atoms share the space.", "Our own script averages the atoms' charges, and gives any maximum of the density on a bond between two like atoms of a non-metal or metalloid to those atoms.", "Electrons between the atoms, as in an electride, count as an atom's unless the density has a maximum there."], "caution": "The crystal's structure or ground state is in some doubt; see the notes after the results.", "values": {"mean_charges_e": {"La": 1.25, "Ga": -1.25}, "mean_basin_volumes_Å3": {"La": 27.1, "Ga": 29.0}}, "structure": {"cell": {"a": 4.599, "b": 11.482, "c": 4.249}, "sites": [["La", "4c", 0, 0.1389, 0.25], ["Ga", "4c", 0, 0.4328, 0.25]], "relaxed_in": "r²SCAN", "starting_structure": "a calculated one from the Materials Project"}, "ground_state": {"method": "r²SCAN", "program": "our DFT code", "energy_above_hull_meV_per_atom": 0, "magnetic_order": "ferromagnetic", "kind_of_order_is_decided_in_this_method": false}, "notes_on_the_results": {"notes": ["The remaining notes are on the crystal's structure and ground state.", "Learned potentials relaxed some other structures of this formula and put them higher, and DFT didn't calculate them, so one may still be lower.", "DFT often gives a metal weak moments that the real one lacks, so this one's may not be real."]}, "run_times": {"this_property": ["Our DFT code, r²SCAN single point with Bader charges (4 atoms, 1,760 k-points, spin-polarised): 19 s on 16 vCPUs (AMD EPYC)."]}}